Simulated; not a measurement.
{"formula": "Na6CoS4", "space_group": "P6_3mc", "property": "magnetic ground state among collinear orders", "method": {"name": "r²SCAN", "program": "dft", "known_error": "On insulators without a U in our tests, it told rightly whether a magnet has a net moment or is an antiferromagnet in 124 of 135, missed measured ordered moments by 0.4 μB on average, and gave an order to 9 of 22 that really have none. Its competing phases and elements may have used one too. Put on one zero, their energies agreed within 0.13 meV per atom in nine of ten, but about one magnetic run in fifty ended in another state."}, "notes": ["The moments are spins alone, and a site's is that within a sphere whose radius is about 0.4 of its atom's shortest bond.", "A label such as S1 counts that element's sites, in the structure's order."], "caution": "Some of these results are doubtful; see the notes after them.", "values": {"magnetic_order": "antiferromagnetic", "kind_of_order_is_decided_in_this_method": true, "net_moment_μB_per_formula_unit": 0.0, "site_moments_μB": {"Co": [2.35, -2.35], "S1": [0.06, -0.06], "S2": [0.06, -0.06]}, "list_of_orders": [{"order": "the ground state's order (spins opposed in 2/3 of the Co–Co pairs at 6.16 Å)", "energy_meV_per_magnetic_atom": -3.7}, {"order": "spins opposed in all of the Co–Co pairs at 6.16 Å", "energy_meV_per_magnetic_atom": -3.1}, {"order": "spins opposed in 1/3 of the Co–Co pairs at 6.16 Å", "energy_meV_per_magnetic_atom": -2.7}, {"order": "spins opposed in half of the Co–Co pairs at 6.16 Å", "energy_meV_per_magnetic_atom": -2.1}, {"order": "parallel spins", "energy_meV_per_magnetic_atom": 0}]}, "structure": {"cell": {"a": 8.859, "c": 6.85}, "sites": [["Na", "6c", 0.1472, 0.8528, 0], ["Na", "6c", 0.4696, 0.5304, 0.3273], ["Co", "2b", "1/3", "2/3", 0.7115], ["S", "2b", "1/3", "2/3", 0.0507], ["S", "6c", 0.1893, 0.8107, 0.6044]], "relaxed_in": "r²SCAN", "starting_structure": "a measured one from the Crystallography Open Database"}, "ground_state": {"method": "r²SCAN", "program": "dft", "energy_above_hull_meV_per_atom": 0}, "notes_on_the_results": {"notes": ["By their coarse meshes of k-points, the list's energies can be several meV off.", "Spins are opposed in 2/3 of the Co–Co pairs at 6.16 Å and in none at 6.85 Å. The spins form alternating (110) layers, 4.4 Å apart. With its spins parallel, the net moment is 3.00 μB per formula unit, which counts the spin outside the spheres too.", "This is the lowest state found from six collinear starts. The list's distances and energies, per Co, are from rougher runs with fewer k-points, on the structure relaxed from parallel spins. With the full k-points, and relaxed only where that promised a gain, this state lies 3.7 meV per Co below parallel spins. Relaxing this order promised next to no gain, so its structure is the one to which the parallel start relaxed. The list leaves out the state without moments, which lies at +2140.", "Without a U, the gap in r²SCAN of a compound with moments on an open d shell can be several times too narrow."]}}